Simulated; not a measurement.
{"formula": "CsBeF3", "space_group": "Pnma", "property": "orbital make-up of the electronic states", "method": {"name": "r²SCAN, with Löwdin's projections of the states", "program": "our DFT code", "known_error": "In our tests on 61 crystals, our DFT code and VASP agreed within 0.05 eV on a centre and 1 point on a share nine times in ten, but another choice of orbitals often changes a share by 10 to 60% of itself, and typically moves a centre by 0.1 eV, or by 0.3 for an early metal's d and 0.7 for a metal's p."}, "notes": ["Our DFT code projects the states on free atoms' orbitals, made orthogonal by Löwdin's method, and our own script averages over energy, so counts and shares are approximate.", "A shell's centre is the mean energy of the middle 80% of its filled states, over all its element's atoms, and its marks are the means around their 10% and 90% points. Its count includes its share of the bonds, so a formally empty shell has one too.", "What a shell has below the lowest energy that is counted, as in the 2s bands of N, O and F, is left out, so its count can be short.", "Energies are from the valence-band top, and states are counted down to −12 eV, or −17 for Cs 5p. A shell may have gaps between its marks, so its centre is a mean and needn't be a level. Weight in a distant band can pull a mark far out, and the centre too.", "The shares of the highest filled and the lowest empty state are means over any states that are degenerate with them. Those within 0.3 eV can differ, since a flatter band nearby can outweigh that state.", "The empty d shell of Cs isn't projected on, so the other atoms' shares take in part of that weight.", "These states are calculated without spin–orbit coupling, which would split Cs 5p.", "The remaining notes are on the crystal's structure and ground state.", "The gap of a halide in r²SCAN is typically 25 to 35% too narrow, by our tests."], "caution": "Some of these results are doubtful; see the notes after them.", "structure": {"cell": {"a": 4.823, "b": 6.047, "c": 12.523}, "sites": [["Cs", "4c", 0.2337, 0.25, 0.105], ["Be", "4c", 0.319, 0.25, 0.8203], ["F", "4c", 0.1409, 0.25, 0.7135], ["F", "8d", 0.2368, 0.5392, 0.382]], "relaxed_in": "r²SCAN", "starting_structure": "a calculated one from the Materials Cloud three-dimensional crystals database, as copied in the data set Massive Atomic Diversity"}, "values": {"filled_shells": {"Cs 5p": {"electrons_per_atom": 5.9, "centre_eV": -4.14, "lower_mark_eV": -4.4, "upper_mark_eV": -2.8}, "F 2p": {"electrons_per_atom": 5.7, "centre_eV": -1.35, "lower_mark_eV": -3.7, "upper_mark_eV": -0.2}}, "shares_within_0.3_eV_of_the_valence_band_top_percent": {"F 2p": 96, "the rest": 4}, "shares_within_0.3_eV_of_the_conduction_band_bottom_percent": {"F 2p": 1, "the rest": 99}, "shares_of_the_highest_filled_state_percent": {"F 2p": 94, "the rest": 6}, "shares_of_the_lowest_empty_state_percent": {"the rest": 100}}, "ground_state": {"method": "r²SCAN", "program": "our DFT code", "energy_above_hull_meV_per_atom": 0, "magnetic_order": "none"}, "notes_on_the_results": {"notes": ["The highest energy at which Cs 5p holds most of the states is −3.90 eV, with no empty range between that and the next filled states.", "The rest of the states lies in shells that aren't named, such as most elements' outer s, or in no orbital, as between the atoms. At the conduction-band bottom it is so large that the named shells are a poor description. Most metals' empty p shells aren't projected on, so their neighbours' counts and shares take in part of that weight.", "The remaining notes are on the crystal's structure and ground state.", "The crystal's relaxation began in space group P2_12_12_1 with 20 atoms in the primitive cell, and ended within 0.03 Å of the higher symmetry of space group Pnma."]}, "run_times": {"this_property": ["Our DFT code, r²SCAN single point with density of states (20 atoms, 60 k-points, 540-point k-mesh for the density of states): 21 s on 16 vCPUs (AMD EPYC)."]}}